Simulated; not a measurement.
{"formula": "Ba3Sr4In", "space_group": "P4/mmm", "property": "electric field gradients and quadrupole couplings", "method": {"name": "r²SCAN", "program": "dft", "known_error": "These runs use the DFT code's usual PAW data, as the ground state did."}, "notes": ["The gradients are for atoms at rest. Vzz is the tensor's principal value of largest size. A coupling is the size of eQVzz/h, for the isotope's tabulated quadrupole moment Q (Stone, IAEA, INDC(NDS)-0833, 2021). A site's number counts its element's sites in the structure's order.", "Spin–orbit coupling is left out, which can move the gradients at and beside In. In our tests it moved some heavy elements' by next to nothing, and Bi's in Bi₂Se₃ by over half.", "The gradients are those of the magnetic state, whose order, uneven filling of the orbitals or slight distortion can give a site a gradient or an asymmetry that the structure's symmetry forbids. Where it makes a site's atoms differ, the largest is given. An NQR line leaves out the hyperfine field of that order, which would split it."], "caution": "The crystal's structure or ground state is in some doubt; see the notes after the results.", "structure": {"cell": {"a": 4.133, "c": 25.31}, "sites": [["Ba", "1a", 0, 0, 0], ["Ba", "2g", 0, 0, 0.2786], ["Sr", "2h", 0.5, 0.5, 0.1395], ["Sr", "2h", 0.5, 0.5, 0.4216], ["In", "1b", 0, 0, 0.5]], "relaxed_in": "r²SCAN", "starting_structure": "a calculated one from the Alexandria database"}, "values": {"sites": {"Ba1": {"Vzz_1e21_V_per_m2": -7.09, "asymmetry": 0.0, "isotope": "137Ba", "quadrupole_coupling_size_MHz": 40.5, "highest_NQR_line_MHz": 20.2}, "Ba2": {"Vzz_1e21_V_per_m2": -7.27, "asymmetry": 0.0, "isotope": "137Ba", "quadrupole_coupling_size_MHz": 41.5, "highest_NQR_line_MHz": 20.8}, "Sr1": {"Vzz_1e21_V_per_m2": -2.7, "asymmetry": 0.0, "isotope": "87Sr", "quadrupole_coupling_size_MHz": 19.9, "highest_NQR_line_MHz": 3.32}, "Sr2": {"Vzz_1e21_V_per_m2": -0.5, "asymmetry": 0.0, "isotope": "87Sr", "quadrupole_coupling_size_MHz": 3.68, "highest_NQR_line_MHz": 0.614}, "In": {"Vzz_1e21_V_per_m2": -5.77, "asymmetry": 0.0, "Vzz_axis": "along c", "isotope": "115In", "quadrupole_coupling_size_MHz": 108, "highest_NQR_line_MHz": 18.0}}}, "ground_state": {"method": "r²SCAN", "program": "dft", "energy_above_hull_meV_per_atom": null, "magnetic_order": "antiferromagnetic"}, "notes_on_the_results": {"notes": ["By Löwdin's projections in the DFT code, In's p orbital along the axis of Vzz holds 0.91 electrons, and the two across it 0.71 each on average. These counts move charge from anions to cations, so they compare only between sites with like neighbours, and to about 0.03 electron. In our tests an imbalance of under 0.2 electron followed the gradient poorly.", "At Ba1, Ba2, Sr1 and Sr2, a coarser mesh of k-points may change the gradient by up to a quarter, or by 0.04 × 10²¹ V/m² where it is small.", "The remaining notes are on the crystal's structure and ground state.", "Only some starts reach its moments, and DFT often gives such a metal moments that the real one lacks, so this one's may not be real.", "We don't give the energy above the hull, which is in doubt."]}, "run_times": {"this_property": ["r²SCAN single point with electric field gradients (16 atoms, 242 k-points, spin-polarised): 2.3 min on 16 vCPUs (Intel Xeon).", "r²SCAN single point with electric field gradients on a coarser k-mesh as a check (16 atoms, 144 k-points, spin-polarised): 2.4 min on 4 vCPUs (Intel Xeon).", "r²SCAN single point, 2 runs (16 atoms, 144 k-points, spin-polarised): 6.6 to 18 min each on 16 vCPUs (AMD EPYC).", "Together these used 7.4 vCPU-hours."]}}